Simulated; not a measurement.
{"material": "amorphous SiO₂/largely crystalline HfO₂ with an oxide layer of 75% Li and 25% Ca", "family": "dipole layers between amorphous silica and largely crystalline hafnia", "design": {"dopant": "Li", "codopant": "Ca", "share": 25}, "added_cations_1e14_per_cm2": {"Ca": 1.81, "Li": 5.44}, "method": "Learned potentials made this structure. NEP89 quenched the two films, and PET-MAD relaxed them, and then, with every mass set to 25 u, melted the middle of the stack at 5000 K, held it at 3200 K for 4.5 ps, cooled it to 1400 K in 9 ps and then to 100 K, and relaxed it. r²SCAN at 500 eV (PAW, Γ point, dipole correction) then relaxed it for up to 12 steps, towards 0.12 eV/Å. Atoms tagged 0 stayed where the potentials put them, and those tagged 2 moved as one body. The undoped stacks' and crystalline oxides' values were calculated beforehand in the DFT code, with the same PAW files. A threshold shift is the vacuum step of a blank, which is the same stack with a layer of HfO₂, less this stack's.", "check_against_measurements": "This method missed its check: for six elements, differences between mean shifts were 0.32 V off, where 0.25 was allowed and predicting no change gives 0.44. That supports a large change's direction, and not its size. The other quantities are unchecked. No measured shift was compared for Ca. No measured shift was compared for Li.", "limits": "There is no silicon channel, gate metal or fixed charge, and the layer was put at the interface by hand. The potentials have no explicit long-range electrostatics. PET-MAD's energies favour large dipoles more than r²SCAN's do, so it probably exaggerates differences between layers. The slab's free faces can set its gap. The melt's height is fixed by an assumed volume for each oxide, which the added thickness mostly repeats.", "note": "This is one small glass. Its step scatters from glass to glass by 0.6 to 1.2 V, depending on the layer, so only the mean of many is a prediction. A state's shares are as the DFT code divides it among the atoms, and another division would give other shares.", "zero_of_the_shifts": "The blank only adds HfO₂ to HfO₂, which should shift nothing, yet its vacuum step lies 0.26 ± 0.05 V from that of the stack with no layer, for an unknown cause. So the zero of these shifts is unsure by about that much, and those from the blank were mostly more negative than the measured ones.", "threshold_shift_of_all_cells_V": {"mean": -0.872, "standard_error": 0.086, "cells": 127, "mean_from_the_stack_with_no_layer": -0.613}, "r2SCAN": {"vacuum_step_hafnia_less_silica_eV": -0.63, "slab_gap_eV": 3.922, "highest_filled_state_shares": {"O": 0.92, "Si": 0.0, "Hf": 0.05, "Li": 0.03, "Ca": 0.0}, "lowest_empty_state_shares": {"O": 0.4, "Si": 0.0, "Hf": 0.6, "Li": 0.0, "Ca": 0.0}, "threshold_shift_V": -0.541, "largest_force_left_eV_per_angstrom": 0.513, "dopants": {"Ca": {"effective_coordination_number": 4.37, "oxygen_bond_angstrom": 2.275, "share_of_its_oxygens_on_Si": 0.67, "share_of_its_oxygens_on_Hf": 0.44}, "Li": {"effective_coordination_number": 2.89, "oxygen_bond_angstrom": 1.929, "share_of_its_oxygens_on_Si": 0.79, "share_of_its_oxygens_on_Hf": 0.29}}, "Si_O_Si_bridges": 43, "oxygens_on_one_Si": 10, "O_O_bonds": 0}, "structure_from_the_learned_potentials": {"cell_angstrom": [10.5, 10.5, 28.0], "elements": "O O O O O Si Si O O O O O O O Si O O Si O O O Si Si Si Si O O Si O O O Si O Si O O O O O O O Si O O O Si O Si O O Si Si O O Si O Si O O Si Si O O O Si O Si O O Si O Si Hf Hf Hf Hf Hf O O O O Hf O O Hf O Hf Hf Hf O O O O Hf O Hf O O O O O O O O O O O O O O O Hf Hf O Hf O Hf O O O Hf O Hf O O O O Hf O Hf O Hf Hf Hf O O O O O O O O O Hf O O Li Li O Ca Li Li Li Li O Ca O", "tags": "1110111100111110000111101000101100000110110110000100000100101100011000012121212121222121221112221112222122112112122122121111221111112122122122111111111111111", "positions_angstrom": [[1.249, 6.025, 15.881], [6.556, 8.658, 16.731], [2.25, 4.748, 10.206], [6.349, 4.383, 5.932], [6.954, 8.974, 9.448], [10.313, 5.378, 15.29], [1.742, 5.952, 11.268], [4.49, 0.922, 11.923], [3.03, 7.819, 6.284], [0.044, 4.913, 8.663], [10.282, 0.227, 10.314], [8.232, 5.413, 10.46], [8.114, 10.045, 11.632], [5.867, 5.396, 11.873], [9.666, 0.028, 11.918], [4.617, 9.996, 6.453], [5.6, 1.878, 5.938], [1.66, 4.864, 8.719], [2.139, 3.711, 7.687], [9.146, 6.447, 15.018], [7.437, 7.518, 11.623], [5.361, 2.344, 12.083], [2.44, 8.68, 9.62], [7.954, 4.515, 6.196], [6.839, 6.121, 10.901], [3.749, 8.804, 8.633], [10.024, 2.492, 7.618], [2.183, 3.877, 6.066], [5.589, 2.799, 10.504], [4.959, 3.397, 8.012], [10.477, 9.569, 12.832], [9.354, 4.582, 11.224], [3.728, 3.622, 5.636], [8.817, 10.15, 6.333], [9.662, 0.844, 5.601], [1.021, 2.878, 5.47], [1.15, 9.013, 8.631], [6.82, 2.069, 12.717], [6.234, 6.508, 9.443], [2.187, 6.271, 8.124], [0.16, 5.515, 11.468], [3.106, 0.886, 10.966], [5.723, 0.973, 8.411], [9.4, 8.399, 9.987], [2.73, 9.835, 10.706], [6.803, 7.678, 8.483], [1.872, 5.429, 5.657], [10.202, 9.527, 9.115], [5.679, 7.827, 7.314], [1.982, 1.617, 11.815], [5.149, 3.364, 6.384], [10.038, 2.383, 5.99], [9.385, 9.998, 7.834], [8.171, 4.303, 7.812], [5.798, 0.552, 6.829], [3.475, 1.646, 9.557], [9.48, 3.697, 8.56], [8.848, 3.365, 5.45], [8.665, 3.991, 12.544], [4.233, 8.568, 7.119], [7.965, 8.755, 10.703], [9.539, 3.274, 10.16], [7.244, 10.468, 6.449], [8.555, 5.945, 5.68], [9.135, 7.288, 6.399], [2.678, 5.819, 12.521], [4.944, 2.212, 9.13], [8.223, 7.359, 7.758], [0.26, 7.228, 6.577], [1.817, 6.752, 6.612], [8.934, 8.699, 5.598], [8.296, 2.54, 13.195], [1.062, 1.258, 22.114], [5.324, 4.773, 18.261], [3.656, 3.008, 21.029], [10.294, 8.078, 18.401], [8.905, 6.508, 21.005], [3.963, 2.949, 18.883], [2.54, 4.756, 20.733], [9.09, 6.441, 18.863], [7.785, 4.759, 20.721], [2.719, 2.74, 17.204], [5.027, 3.012, 22.502], [7.469, 10.002, 22.539], [6.321, 1.256, 22.125], [1.476, 8.542, 17.438], [3.657, 6.51, 21.026], [7.87, 2.945, 16.816], [8.903, 10.008, 21.004], [2.214, 3.005, 22.55], [9.07, 3.06, 18.794], [1.643, 0.879, 17.633], [9.649, 4.457, 16.569], [6.322, 4.758, 22.122], [10.272, 3.007, 22.48], [1.066, 4.755, 22.115], [9.021, 8.342, 16.904], [2.083, 2.716, 15.355], [1.108, 6.33, 18.606], [5.066, 1.264, 20.543], [5.067, 8.258, 20.542], [7.47, 6.508, 22.536], [2.212, 6.508, 22.542], [3.991, 9.998, 18.812], [7.786, 8.257, 20.718], [10.314, 1.261, 20.524], [9.287, 1.226, 16.878], [1.115, 3.246, 18.334], [10.314, 8.262, 20.526], [6.428, 3.05, 18.441], [4.076, 1.237, 16.802], [6.323, 8.255, 22.12], [7.449, 6.754, 16.293], [7.47, 3.009, 22.538], [1.066, 8.259, 22.113], [3.899, 6.514, 18.913], [3.655, 10.011, 21.025], [5.026, 10.011, 22.497], [9.437, 10.022, 18.857], [2.211, 10.008, 22.546], [2.875, 9.938, 16.834], [6.552, 6.787, 14.657], [5.372, 1.27, 18.406], [6.762, 1.2, 16.795], [10.273, 6.509, 22.48], [5.026, 6.509, 22.502], [2.491, 10.011, 14.964], [5.329, 8.32, 18.378], [3.94, 8.124, 16.849], [2.606, 6.655, 17.317], [3.652, 4.762, 16.91], [10.299, 4.796, 18.473], [8.903, 3.008, 21.006], [10.45, 1.438, 18.441], [2.538, 1.26, 20.73], [10.314, 4.756, 20.528], [8.353, 2.676, 14.792], [2.541, 8.261, 20.732], [5.064, 4.762, 20.542], [6.592, 10.063, 18.827], [10.27, 10.014, 22.479], [7.785, 1.257, 20.727], [6.806, 4.693, 16.6], [7.909, 10.063, 17.31], [4.427, 3.274, 13.015], [6.331, 6.547, 18.199], [1.195, 9.12, 13.998], [0.421, 2.012, 10.911], [0.317, 4.397, 14.162], [2.558, 4.664, 14.351], [0.109, 2.708, 14.907], [5.982, 5.364, 13.69], [4.144, 4.782, 11.718], [8.035, 7.23, 13.556], [2.004, 7.38, 10.506], [3.032, 1.352, 13.862], [9.464, 1.55, 12.555]]}, "structure_after_r2SCAN": {"cell_angstrom": [10.5, 10.5, 28.0], "elements": "O O O O O Si Si O O O O O O O Si O O Si O O O Si Si Si Si O O Si O O O Si O Si O O O O O O O Si O O O Si O Si O O Si Si O O Si O Si O O Si Si O O O Si O Si O O Si O Si Hf Hf Hf Hf Hf O O O O Hf O O Hf O Hf Hf Hf O O O O Hf O Hf O O O O O O O O O O O O O O O Hf Hf O Hf O Hf O O O Hf O Hf O O O O Hf O Hf O Hf Hf Hf O O O O O O O O O Hf O O Li Li O Ca Li Li Li Li O Ca O", "tags": "1110111100111110000111101000101100000110110110000100000100101100011000012121212121222121221112221112222122112112122122121111221111112122122122111111111111111", "positions_angstrom": [[1.58, 4.934, 15.648], [6.861, 7.798, 16.524], [2.264, 4.736, 10.193], [6.349, 4.383, 5.932], [7.002, 8.927, 9.513], [10.598, 4.379, 15.106], [1.777, 5.921, 11.287], [4.65, 0.861, 11.832], [3.03, 7.819, 6.284], [0.044, 4.913, 8.663], [10.342, 0.207, 10.272], [8.282, 5.308, 10.404], [8.308, 9.875, 11.735], [5.922, 5.32, 11.789], [9.838, -0.04, 11.878], [4.617, 9.996, 6.453], [5.6, 1.878, 5.938], [1.66, 4.864, 8.719], [2.139, 3.711, 7.687], [9.501, 5.54, 14.893], [7.533, 7.381, 11.602], [5.581, 2.261, 11.945], [2.439, 8.704, 9.635], [7.954, 4.515, 6.196], [6.902, 6.048, 10.837], [3.749, 8.804, 8.633], [10.024, 2.492, 7.618], [2.183, 3.877, 6.066], [5.677, 2.805, 10.408], [4.959, 3.397, 8.012], [10.827, 9.709, 12.827], [9.403, 4.51, 11.206], [3.728, 3.622, 5.636], [8.817, 10.15, 6.333], [9.662, 0.844, 5.601], [1.021, 2.878, 5.47], [1.15, 9.013, 8.631], [7.061, 1.886, 12.413], [6.27, 6.463, 9.402], [2.187, 6.271, 8.124], [0.178, 5.487, 11.482], [3.174, 0.914, 11.031], [5.723, 0.973, 8.411], [9.466, 8.351, 9.976], [2.726, 9.882, 10.721], [6.803, 7.678, 8.483], [1.872, 5.429, 5.657], [10.202, 9.527, 9.115], [5.679, 7.827, 7.314], [2.14, 1.708, 11.945], [5.149, 3.364, 6.384], [10.038, 2.383, 5.99], [9.385, 9.998, 7.834], [8.171, 4.303, 7.812], [5.798, 0.552, 6.829], [3.476, 1.682, 9.599], [9.48, 3.697, 8.56], [8.848, 3.365, 5.45], [8.692, 3.947, 12.541], [4.233, 8.568, 7.119], [8.049, 8.645, 10.746], [9.612, 3.221, 10.147], [7.244, 10.468, 6.449], [8.555, 5.945, 5.68], [9.135, 7.288, 6.399], [2.698, 5.659, 12.527], [4.935, 2.208, 9.106], [8.223, 7.359, 7.758], [0.26, 7.228, 6.577], [1.817, 6.752, 6.612], [8.934, 8.699, 5.598], [8.453, 2.397, 13.106], [1.397, 0.385, 21.873], [5.653, 3.925, 18.08], [3.992, 2.135, 20.788], [10.618, 7.215, 18.155], [9.24, 5.635, 20.765], [4.259, 2.042, 18.634], [2.875, 3.884, 20.493], [9.429, 5.575, 18.615], [8.12, 3.886, 20.48], [3.041, 1.937, 16.928], [5.362, 2.139, 22.262], [7.804, 9.129, 22.298], [6.656, 0.384, 21.884], [1.761, 7.645, 17.104], [3.992, 5.637, 20.786], [8.16, 2.113, 16.682], [9.238, 9.135, 20.764], [2.549, 2.133, 22.31], [9.413, 2.193, 18.598], [1.95, 0.037, 17.326], [9.933, 3.529, 16.397], [6.657, 3.885, 21.882], [10.607, 2.135, 22.24], [1.401, 3.882, 21.875], [9.332, 7.488, 16.694], [2.616, 1.869, 15.003], [1.445, 5.476, 18.329], [5.402, 0.391, 20.303], [5.402, 7.385, 20.302], [7.806, 5.635, 22.296], [2.547, 5.635, 22.302], [4.273, 9.15, 18.533], [8.121, 7.384, 20.478], [10.649, 0.388, 20.284], [9.549, 0.385, 16.661], [1.444, 2.381, 18.069], [10.65, 7.389, 20.285], [6.741, 2.155, 18.284], [4.409, 0.405, 16.504], [6.658, 7.382, 21.88], [7.8, 5.897, 16.184], [7.805, 2.136, 22.298], [1.401, 7.386, 21.873], [4.199, 5.658, 18.664], [3.99, 9.138, 20.785], [5.361, 9.138, 22.257], [9.77, 9.16, 18.611], [2.546, 9.136, 22.306], [3.154, 9.043, 16.62], [6.86, 5.88, 14.583], [5.674, 0.404, 18.164], [7.041, 0.341, 16.565], [10.608, 5.636, 22.24], [5.361, 5.637, 22.262], [3.0, 9.245, 14.703], [5.631, 7.452, 18.137], [4.245, 7.246, 16.597], [2.94, 5.738, 17.022], [4.017, 3.886, 16.738], [10.658, 3.931, 18.249], [9.238, 2.136, 20.765], [10.763, 0.579, 18.176], [2.874, 0.387, 20.49], [10.649, 3.883, 20.287], [8.285, 2.194, 14.654], [2.876, 7.389, 20.492], [5.4, 3.89, 20.302], [6.903, 9.21, 18.606], [10.605, 9.141, 22.239], [8.12, 0.384, 20.487], [7.13, 3.884, 16.563], [8.212, 9.214, 17.088], [4.788, 3.214, 12.956], [6.661, 5.728, 18.088], [1.608, 8.78, 13.576], [0.584, 2.082, 10.93], [0.443, 3.419, 13.874], [2.641, 3.699, 13.726], [0.946, 1.459, 13.735], [5.876, 4.78, 13.532], [4.23, 4.858, 11.562], [8.331, 5.979, 13.478], [2.047, 7.389, 10.559], [4.119, 0.509, 14.188], [9.659, 1.508, 12.413]]}, "run_times": ["melt and quench of 2 cells with the learned potential PET-MAD, 64 runs (157 atoms): 1,968 to 5,883 s each on 4 vCPUs (AMD EPYC, Intel Xeon).", "r²SCAN relaxation, 127 runs (157 atoms): 94 to 970 s each on 16 vCPUs (AMD EPYC, Intel Xeon).", "HSE06 single point, 4 runs (157 atoms): 369 to 795 s each on 16 vCPUs (AMD EPYC, Intel Xeon)."]}